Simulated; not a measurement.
{"formula": "SrHfBi3", "space_group": "Pbcm", "property": "plasma frequency and Fermi velocity", "method": {"name": "r²SCAN+rVV10", "program": "The DFT code and BoltzTraP2 26.3.1", "known_error": "In our tests on 28 metals, its plasma frequencies missed the measured ones by 13% in the median and were mostly too high, most of all in the magnets Fe and FeSn, at 1.7 and 2.6 times the measured."}, "notes": ["The sums over the Fermi surface are at 300 K, without spin–orbit coupling. The plasma frequency is Drude's, unscreened. All electrons are taken to have one mean free path λ, which isn't calculated. Correlations that make electrons heavier are left out."], "caution": "Some of these results are doubtful; see the notes after them.", "structure": {"cell": {"a": 14.434, "b": 6.569, "c": 6.603}, "sites": [["Sr", "4d", 0.1862, 0.017, 0.25], ["Hf", "4c", 0.5888, 0.25, 0], ["Bi", "4c", 0.9949, 0.25, 0], ["Bi", "4d", 0.2782, 0.5124, 0.25], ["Bi", "4d", 0.4262, 0.1222, 0.25]], "relaxed_in": "r²SCAN+rVV10", "starting_structure": "a calculated one from the Alexandria database"}, "values": {"plasma_frequency_eV": 3.66, "rms_fermi_velocity_1e5_m_per_s": 5.22, "resistivity_times_mean_free_path_1e-16_ohm_m2": 25.8, "lowest_plasma_frequency_eV": 0.7, "highest_plasma_frequency_eV": 4.63, "resistivity_times_mean_free_path_along_best_axis_1e-16_ohm_m2": 16.5, "resistivity_times_mean_free_path_along_worst_axis_1e-16_ohm_m2": 320}, "ground_state": {"method": "r²SCAN+rVV10", "program": "dft", "energy_above_hull_meV_per_atom": 22, "magnetic_order": "none"}, "notes_on_the_results": {"notes": ["The plasma frequency is 4.63 eV along c, 4.27 along b and 0.70 along a, with a root mean square of 3.66. On their own k-mesh, these sums have 0.59 states per eV and atom at the Fermi level.", "The resistivity times λ is 16.5 × 10⁻¹⁶ Ω m² along c, 19.0 along b and 320 along a, with a harmonic mean of 25.8.", "These figures aren't quite converged: between the two densest k-meshes that were used, the lowest, the middle and the highest plasma frequency differ by 0.02, 0.16 and 0.14 eV, and their root mean square by 3%.", "A check of the slopes at some points suggests that the interpolation makes the plasma frequency about 6% too low."]}, "run_times": {"this_property": ["r²SCAN+rVV10 single point with band energies, 36 runs (20 atoms, 72 k-points): from 42 s (bands at 36 k-points) to 9.1 min (bands at 1,115 k-points) on 16 vCPUs, summing to 2.9 h.", "BoltzTraP2, band interpolation and Boltzmann transport, 6 runs (20 atoms, 12 bands): from 2 s (36 irreducible k-points) to 49 s (2,842 irreducible k-points) on 4 vCPUs (Intel Xeon), summing to 75 s.", "BoltzTraP2, band interpolation and Boltzmann transport, 2 runs (20 atoms, 12 bands): 3.4 min (7,600 irreducible k-points) and 17 min (15,612 irreducible k-points) on 32 vCPUs.", "Together these used 57 vCPU-hours."]}}